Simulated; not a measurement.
{"formula": "YAl3", "space_group": "P6_3/mmc", "property": "surface energy and work function", "of": {"face": "(1 0 -1 1)", "termination": "2 Al, with Y at 1.09 Å beneath it as cut"}, "method": {"name": "r²SCAN on a slab", "program": "dft", "known_error": "In our r²SCAN tests, work functions were 0.2 eV too low on average and up to 0.7 (37 faces of 16 crystals), and five elements' mean surface energies within 21% of measurement; compounds' are untested."}, "notes": ["The surface stress is rough: in our test on one face of a metal, it went from 0.8 to 1.9 N/m with the mesh and the thickness.", "The cut breaks 22.3 Y–Al (3.08 to 3.15 Å) and 13.4 Al–Al (2.78 Å) bonds per nm², for the two new faces together.", "The slab is bare and stoichiometric. A learned potential (PET-OMat) chose its cut and starting positions, from which r²SCAN relaxed it. A reconstruction may have been missed, and no other thickness was tried."], "values": {"surface_energy_J_per_m2": 1.38, "work_function_eV": 4.04, "tensile_surface_stress_averaged_over_directions_N_per_m": 0.5, "outer_atoms_move_out_from_slab_middle_A": {"Al": -0.14}}, "structure": {"cell": {"a": 6.287, "c": 4.589}, "sites": [["Y", "2c", "1/3", "2/3", 0.25], ["Al", "6h", 0.8553, 0.7106, 0.25]], "relaxed_in": "r²SCAN", "starting_structure": "a calculated one from the Materials Project", "slab": {"atoms": 24, "thickness_A": 10.5, "surface_cell": {"a": 6.29, "b": 7.78, "gamma": 66.2}}}, "ground_state": {"method": "r²SCAN", "program": "dft", "energy_above_hull_meV_per_atom": 0, "magnetic_order": "none"}, "run_times": {"this_property": ["The learned potential PET-OMat, first guess at the structure, which DFT may not use (8 atoms): 10 s on 4 vCPUs (Intel Xeon).", "The learned potential PET-OMat, screening and relaxations of candidate slabs, 3 runs (at most 112 atoms): from 19 s (1 face) to 1.9 min (12 faces) on 16 vCPUs, summing to 2.7 min.", "r²SCAN relaxation in a fixed cell (24 atoms, 48 k-points, cell with vacuum, 4 steps): 17 s on 16 vCPUs (AMD EPYC).", "r²SCAN relaxation in a fixed cell, 2 runs (24 atoms, 36 k-points, cell with vacuum): 21 s (4 steps) and 54 s (6 steps) on 4 vCPUs (Intel Xeon).", "r²SCAN single point (24 atoms, 108 k-points, cell with vacuum): 17 s on 16 vCPUs (AMD EPYC).", "r²SCAN single point, 5 runs: from 6 s (8 atoms, 1,215 k-points) to 32 s (24 atoms, 81 k-points, cell with vacuum) on 4 vCPUs, summing to 1.9 min.", "Together these used 65 vCPU-minutes.", "These runs were for 3 cuts of its faces together."]}}